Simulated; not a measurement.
{"formula": "Ba2Zn6Ge3", "space_group": "P-62m", "property": "Bader charges", "method": {"name": "r²SCAN, with Bader's analysis of the density", "program": "our DFT code", "known_error": "In our tests on over 100 crystals, our DFT code's and VASP's mean charges of an element differed by 0.01 e in the median, and by about 0.3 e at most, in perchlorates, where our DFT code's match a calculation with all the electrons."}, "notes": ["Sites are numbered by element in the order of the structure's list, and are given only where an element's atoms differ by 0.05 e or more.", "A Bader charge is not an oxidation state: in a salt it's usually smaller, and in an alloy it also counts how the atoms share the space.", "Our own script averages the atoms' charges, and gives any maximum of the density on a bond between two like atoms of a non-metal or metalloid to those atoms.", "Electrons between the atoms, as in an electride, count as an atom's unless the density has a maximum there."], "structure": {"cell": {"a": 7.936, "c": 4.328}, "sites": [["Ba", "2c", "1/3", "2/3", 0], ["Zn", "3f", 0.1821, 0, 0], ["Zn", "3g", 0.7138, 0, 0.5], ["Ge", "3g", 0.3528, 0, 0.5]], "relaxed_in": "r²SCAN", "starting_structure": "a calculated one from the Open Quantum Materials Database"}, "values": {"mean_charges_e": {"Ba": 1.23, "Zn": 0.04, "Ge": -0.89}, "charges_of_unlike_sites_e": {"Zn1": -0.02, "Zn2": 0.1}, "mean_basin_volumes_Å3": {"Ba": 26.0, "Zn": 18.0, "Ge": 25.4}}, "ground_state": {"method": "r²SCAN", "program": "our DFT code", "energy_above_hull_meV_per_atom": 39, "magnetic_order": "none"}, "run_times": {"this_property": ["Our DFT code, r²SCAN single point with Bader charges (11 atoms, 588 k-points): 70 s on 4 vCPUs (AMD EPYC)."]}}